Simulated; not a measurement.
{"formula": "TiPt5", "space_group": "Cmmm", "property": "plasma frequency and Fermi velocity", "method": {"name": "r²SCAN", "program": "The DFT code and BoltzTraP2 26.3.1", "known_error": "In our tests on 28 metals, its plasma frequencies missed the measured ones by 13% in the median and were mostly too high, most of all in the magnets Fe and FeSn, at 1.7 and 2.6 times the measured."}, "notes": ["BoltzTraP2 interpolated the bands from 961 irreducible k-points. The sums over the Fermi surface are at 300 K, without spin–orbit coupling. The plasma frequency is Drude's, unscreened. All electrons are taken to have one mean free path λ, which isn't calculated. Correlations that make electrons heavier are left out."], "structure": {"cell": {"a": 3.878, "b": 11.821, "c": 3.964}, "sites": [["Ti", "2a", 0, 0, 0], ["Pt", "2c", 0.5, 0, 0.5], ["Pt", "4i", 0, 0.3415, 0], ["Pt", "4j", 0, 0.165, 0.5]], "relaxed_in": "r²SCAN", "starting_structure": "a calculated one from the Alexandria database"}, "values": {"plasma_frequency_eV": 4.64, "rms_fermi_velocity_1e5_m_per_s": 4.02, "resistivity_times_mean_free_path_1e-16_ohm_m2": 10.4, "lowest_plasma_frequency_eV": 3.9, "highest_plasma_frequency_eV": 5.04, "resistivity_times_mean_free_path_along_best_axis_1e-16_ohm_m2": 8.9, "resistivity_times_mean_free_path_along_worst_axis_1e-16_ohm_m2": 14.5}, "ground_state": {"method": "r²SCAN", "program": "dft", "energy_above_hull_meV_per_atom": 0, "magnetic_order": "none"}, "notes_on_the_results": {"notes": ["The plasma frequency is 5.04 eV along a, 4.90 along c and 3.90 along b, with a root mean square of 4.64.", "The resistivity times λ is 8.90 × 10⁻¹⁶ Ω m² along a, 9.34 along c and 14.5 along b, with a harmonic mean of 10.4."]}, "run_times": {"this_property": ["r²SCAN single point with band energies, 3 runs (6 atoms, 480 k-points): from 12 s (bands at 149 k-points) to 21 s (bands at 320 k-points) on 4 vCPUs (AMD EPYC), summing to 51 s.", "r²SCAN single point with band energies, 2 runs (6 atoms, 480 k-points): 8 s (bands at 375 k-points) and 12 s (bands at 961 k-points) on 16 vCPUs (AMD EPYC).", "BoltzTraP2, band interpolation and Boltzmann transport, 3 runs (6 atoms, 6 bands): from 5 s (149 irreducible k-points) to 8 s (961 irreducible k-points) on 4 vCPUs (AMD EPYC), summing to 18 s.", "Together these used 9.9 vCPU-minutes."]}}